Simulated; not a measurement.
{"formula": "FeAs2", "space_group": "Pnnm", "property": "Seebeck coefficient against doping and temperature", "of": {"carriers": "electrons"}, "method": {"name": "Boltzmann equation at a constant relaxation time, on HSE06's bands with spin–orbit coupling", "program": "The DFT code and BoltzTraP2 26.3.1", "known_error": "In our tests on 16 doped crystals with gaps under 1 eV in r²SCAN, it missed 66 measured coefficients by 20 μV/K in the median, and nine in ten by under 70. Our tests had bands that were fitted to HSE06's levels at fewer k-points."}, "notes": ["Each mass is that of one parabolic band with as many electrons and the same conductivity or Seebeck coefficient.", "The values without an axis are for grains of all orientations side by side.", "While one sign of carrier conducts, the coefficient depends on how the relaxation time changes with energy, and not on its length. The second set of values has scattering in proportion to the density of states, which in doped crystals missed measurements by more, nearly always falling short, and sometimes had the wrong sign.", "Doping only moves the Fermi level in the static crystal's bands, which is crude at 10²¹ per cm³. Phonon drag and polarons are left out, and whether the crystal can be so doped or so heated isn't calculated."], "caution": "Some of these results are doubtful; see the notes after them.", "values": {"net_doping_per_cm3": [1e+18, 1e+19, 1e+20, 1e+21], "seebeck_coefficient_microvolt_per_K": {"300 K": [-581, -384, -196, -64], "600 K": [-678, -480, -286, -123], "900 K": [-724, -544, -348, -172]}, "seebeck_coefficient_with_scattering_by_density_of_states_microvolt_per_K": {"300 K": [-532, -335, -152, -31], "600 K": [-620, -422, -228, -65], "900 K": [-641, -473, -277, -99]}, "seebeck_coefficient_by_axis_microvolt_per_K": {"a": {"300 K": [-583, -385, -198, -70], "600 K": [-687, -489, -296, -137], "900 K": [-742, -558, -362, -186]}, "b": {"300 K": [-579, -381, -193, -55], "600 K": [-668, -470, -275, -106], "900 K": [-648, -526, -331, -154]}, "c": {"300 K": [-581, -383, -195, -62], "600 K": [-676, -478, -283, -118], "900 K": [-727, -538, -342, -165]}}, "conductivity_over_relaxation_time_1e18_per_ohm_m_s": {"300 K": [0.027, 0.27, 2.7, 25], "600 K": [0.026, 0.26, 2.6, 24], "900 K": [0.025, 0.24, 2.4, 23]}, "conductivity_over_relaxation_time_by_axis_1e18_per_ohm_m_s": {"a": {"300 K": [0.026, 0.26, 2.6, 25], "600 K": [0.025, 0.25, 2.5, 25], "900 K": [0.025, 0.25, 2.5, 25]}, "b": {"300 K": [0.0097, 0.097, 0.96, 8.4], "600 K": [0.0089, 0.089, 0.88, 7.6], "900 K": [0.0082, 0.078, 0.77, 6.7]}, "c": {"300 K": [0.047, 0.47, 4.6, 42], "600 K": [0.044, 0.44, 4.4, 40], "900 K": [0.041, 0.4, 4.0, 37]}}, "undoped_seebeck_coefficient_microvolt_per_K": {"600 K": 391, "900 K": 245}, "undoped_seebeck_coefficient_with_scattering_by_density_of_states_microvolt_per_K": {"600 K": 770, "900 K": 401}, "undoped_seebeck_coefficient_by_axis_microvolt_per_K": {"a": {"600 K": 290, "900 K": 115}, "b": {"600 K": 1008, "900 K": 744}, "c": {"600 K": -132, "900 K": -114}}, "undoped_conductivity_over_relaxation_time_1e18_per_ohm_m_s": {"600 K": 3.7e-05, "900 K": 0.0049}, "undoped_conductivity_over_relaxation_time_by_axis_1e18_per_ohm_m_s": {"a": {"600 K": 3.2e-05, "900 K": 0.0043}, "b": {"600 K": 3.8e-05, "900 K": 0.005}, "c": {"600 K": 3.9e-05, "900 K": 0.0054}}, "undoped_carriers_of_each_sign_per_cm3": {"600 K": 480000000000000.0, "900 K": 7.5e+16}, "fermi_level_above_the_conduction_band_bottom_eV": {"300 K": [-0.11, -0.05, 0.02, 0.17], "600 K": [-0.28, -0.16, -0.03, 0.15], "900 K": [-0.47, -0.29, -0.1, 0.12]}, "conductivity_mass_in_electron_masses": {"300 K": [1.0, 1.0, 1.0, 1.1], "600 K": [1.1, 1.1, 1.1, 1.2], "900 K": [1.2, 1.2, 1.2, 1.2]}, "seebeck_mass_in_electron_masses": {"300 K": [2.0, 2.0, 2.0, 2.2], "600 K": [2.1, 2.1, 2.1, 2.3], "900 K": [2.3, 2.3, 2.3, 2.5]}, "highest_power_factor_over_relaxation_time_1e10_W_per_m_K2_s": {"300 K": 12, "600 K": 37, "900 K": 67}, "doping_at_that_power_factor_per_cm3": {"300 K": 3e+20, "600 K": 1e+21, "900 K": 1e+21}, "seebeck_coefficient_at_that_power_factor_microvolt_per_K": {"300 K": -127, "600 K": -123, "900 K": -172}, "gap_of_these_bands_eV": 1.29}, "structure": {"cell": {"a": 5.25, "b": 5.966, "c": 2.873}, "sites": [["Fe", "2a", 0, 0, 0], ["As", "4g", 0.1787, 0.363, 0]], "relaxed_in": "r²SCAN", "starting_structure": "a measured one from the Crystallography Open Database"}, "ground_state": {"method": "r²SCAN", "program": "dft", "energy_above_hull_meV_per_atom": 0, "magnetic_order": "none"}, "notes_on_the_results": {"notes": ["HSE06's levels were calculated at every k-point. A rough fit to them, from r²SCAN's bands, served only to choose the first of those k-points.", "The bands have a gap of 1.29 eV, against a gap of 0.50 eV in r²SCAN with spin–orbit coupling.", "Within 0.3 eV of their bottom, the conduction bands have minima at a point near k = (0, 0, 0.24) (2 valleys) and at a point near k = (0, 0.5, 0.29) (2 valleys, 0.29 eV higher). Here k is in the reciprocal axes of the conventional cell. Valleys with a barrier of under 15 meV between them count as one. Where two bands cross, the interpolation can make the crossing look like a valley.", "The sums count the calculated bands' states within 1.2 eV of the band edges, with BoltzTraP2's limit on the Fermi function's argument (fd._FD_XMAX) set to 60. For the second set, our script finds the mean squared velocity at each energy in bins of 0.005 meV, on up to eight randomly shifted k-meshes.", "BoltzTraP2 interpolated the bands from 563 k-points that symmetry leaves distinct, and misses further points near the edges by about 2 meV. As a check, the sums were repeated with those further points in the interpolation, with other random shifts. That changes the given tables of Seebeck coefficients and conductivities by 1% or less, with a coefficient's size taken as at least 86 μV/K and at most 500.", "The undoped crystal's own electrons and holes change the coefficient by 10 μV/K or more up to 10¹⁸ per cm³ at 900 K, and the second set's often at heavier doping and lower temperature too. Those values hang on the gap, and on giving electrons and holes the same relaxation time.", "The undoped values hang on the gap, and the coefficient above all on the assumption that electrons and holes have the same relaxation time. At 600 and 900 K they hold only for a perfect crystal, since a real one's defects can outnumber so few carriers. At 300 K so few carriers cross the gap that they aren't given.", "The highest power factor is sought among the dopings of 10¹⁷ to 10²¹ per cm³ that give the coefficient the carriers' own sign, and leave the Fermi level within 0.5 eV of the gap. At 600 and 900 K it is still rising at one of those limits.", "The remaining notes are on the crystal's structure and ground state.", "At its size, the gap in r²SCAN is typically 20 to 40% too narrow, by our tests, and can be under half the real one."]}, "run_times": {"this_property": ["r²SCAN+SOC single point with band energies, 7 runs (6 atoms, 216 k-points): from 7 s (bands at 57 k-points) to 12 s (bands at 84 k-points) on 16 vCPUs, summing to 72 s.", "r²SCAN+SOC single point with band energies (6 atoms, 216 k-points, bands at 16 k-points): 32 s on 4 vCPUs (Intel Xeon Platinum 8375C).", "Gaussian-process model of a hybrid's correction to the bands, 5 runs: 2 to 4 s each on 4 vCPUs (AMD EPYC), summing to 15 s.", "HSE06+SOC single point with band energies, 9 runs (6 atoms, 54 k-points, light settings): from 33 s (bands at 15 k-points) to 9.0 min (bands at 170 k-points) on 16 vCPUs, summing to 32 min.", "BoltzTraP2, band interpolation and Boltzmann transport, 2 runs (6 atoms, 9 bands): 23 s (563 irreducible k-points) and 24 s (599 irreducible k-points) on 4 vCPUs (Intel Xeon).", "BoltzTraP2, band interpolation and search for valleys (6 atoms, 9 bands, 563 irreducible k-points): 7 s on 4 vCPUs (Intel Xeon).", "Together these used 8.8 vCPU-hours."]}}